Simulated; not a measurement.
{"material": "amorphous Ta₆₁Ti₃₉ oxide", "family": "optical oxide films and glasses", "design": {"base": "Ti", "second": "Ta", "second_percent": 61, "third": null, "third_percent": 0, "fourth": null, "fourth_percent": 0}, "nominal_atomic_percent": {"O": 69.74, "Ta": 18.46, "Ti": 11.8}, "method": "One cell of this glass, which learned potentials quenched from the melt and DFT then relaxed. One cell's values scatter about the glass's. Springs kept the hot anions from pairing. So fast a quench leaves more disorder than a real glass has, and the composition may really crystallise or unmix. VASP then calculated the cells in r²SCAN+rVV10 at one k-point, without spin. A cell counts as relaxed if no force is over 0.15 eV/Å. A learned potential proposes how the ions follow a strain or a field, and directions in which it slides are pinned. That can leave one cell's modulus a fifth too high. The moduli are Voigt's averages, an upper bound. Neighbours are counted within 1.32 times the cation's usual distance to its three nearest anions, and their means are over the cations. The mean bond length averages each kind of bond's median. The formation energy is from the elements' crystals and molecules, whose runs had their own cutoff and k-meshes, with no correction. The electrons' responses are plain r²SCAN's. The spectrum is of independent electrons on a finer mesh, with the empty bands raised by HSE06's shift. Tauc's line is fitted where α is 30,000 to 200,000 per cm, and no gap is given where it ends well below the cells' lowest transitions. The index is at 633 nm, from ε∞ in a finite field, with that spectrum's dispersion.", "check_against_measurements": {"summary": "Against measurements on dense films and bulk glasses of oxides and oxynitrides, this method's mean error, and its root-mean-square error in a change, were: density 1% low and 5% (45 cases); Young's modulus 18% low and 21% (29 cases); index 1% high and 3% (34 cases); dielectric constant κ 3% low and 37% (76 cases); Tauc gap 13% low and 23% (31 cases, and 1 with no value). Over amorphous materials of all sorts, they were 1% high and 2% for 50 bond lengths, and 1% high and 13% for 53 coordination numbers. No formation energy or thermal conductivity was compared.", "properties": {"density": {"bar": "met", "least_change_taken_as_resolved": "12%"}, "Young's modulus": {"bar": "missed, with an error in a change of 21% (23% among films), against a bar of 11% and 64% for predicting no change", "least_change_taken_as_resolved": "26%"}, "refractive index": {"bar": "missed, with an error in a change of 4.1% among films, against a bar of 3.5% and 19% for predicting no change", "least_change_taken_as_resolved": "7%"}, "dielectric constant κ": {"bar": "missed, with an error in a change of 37% (45% among films), against a bar of 15% and 90% for predicting no change", "least_change_taken_as_resolved": "57%"}, "Tauc gap": {"bar": "missed, with an error in a change of 23%, against a bar of 9% and 39% for predicting no change", "least_change_taken_as_resolved": "26%"}, "mean bond length": {"bar": "missed, with an error in a change of 2.7% among films, against a bar of 2% and 22% for predicting no change", "least_change_taken_as_resolved": "4%"}, "mean coordination number": {"bar": "missed, with an error in a change of 13% (15% among films), against a bar of 10% and 69% for predicting no change", "least_change_taken_as_resolved": "17%"}}}, "atoms_in_the_cell": {"O": 69, "Ta": 18, "Ti": 12}, "density_g_per_cm3": 6.809, "youngs_modulus_gpa": 138.639, "mean_coordination": 6.033, "mean_bond_length_angstrom": 1.998, "formation_energy_ev_per_atom": -3.12, "bulk_modulus_gpa": 112.119, "shear_modulus_gpa": 53.573, "failures": [], "structure_from_the_learned_potential": {"cubic_cell_side_angstrom": 10.65, "positions_angstrom": {"O": [[6.376, 8.23, 4.335], [0.881, 10.331, 10.524], [6.376, 5.266, 1.215], [8.014, 4.112, 0.005], [9.47, 4.186, 6.931], [10.204, 8.055, 7.293], [9.139, 6.008, 8.804], [8.564, 9.857, 5.761], [6.409, 9.889, 9.717], [0.419, 9.844, 5.695], [10.277, 3.235, 9.447], [0.832, 5.717, 9.691], [5.732, 3.701, 6.11], [7.075, 5.371, 3.508], [1.722, 6.506, 6.483], [7.183, 8.593, 7.426], [4.516, 6.552, 2.82], [3.434, 4.599, 7.424], [7.672, 2.669, 8.253], [6.715, 0.482, 6.93], [3.814, 8.962, 9.367], [6.388, 2.007, 0.092], [6.188, 7.384, 9.984], [2.106, 4.667, 1.538], [0.631, 6.774, 2.621], [4.565, 5.332, 10.315], [1.452, 8.999, 1.934], [3.931, 1.383, 9.585], [4.965, 9.234, 6.662], [4.749, 6.875, 7.914], [4.313, 5.824, 5.468], [2.347, 5.735, 3.845], [5.451, 10.593, 4.611], [5.102, 3.326, 8.592], [8.444, 0.545, 3.276], [1.059, 1.995, 0.591], [1.333, 2.921, 3.028], [7.818, 2.509, 5.555], [9.653, 0.221, 8.365], [10.474, 1.823, 5.134], [6.153, 8.274, 1.566], [0.312, 7.881, 0.158], [3.424, 3.376, 4.231], [2.044, 3.007, 6.522], [3.251, 10.274, 0.707], [1.52, 1.499, 8.497], [6.755, 5.014, 8.736], [9.814, 8.793, 3.597], [0.754, 4.341, 4.982], [8.847, 8.476, 9.405], [8.63, 9.442, 1.238], [2.66, 9.8, 6.951], [9.386, 4.532, 3.681], [6.707, 6.1, 6.183], [6.006, 0.257, 1.803], [10.196, 4.515, 1.406], [2.182, 8.221, 4.692], [3.886, 9.055, 3.004], [8.75, 6.722, 1.664], [3.163, 7.407, 0.85], [7.757, 2.941, 2.283], [1.518, 8.214, 8.685], [9.153, 1.23, 0.346], [2.461, 3.638, 9.662], [2.622, 0.771, 4.814], [4.553, 3.17, 1.081], [3.27, 1.463, 2.159], [4.326, 1.522, 6.934], [0.442, 0.425, 3.025]], "Ta": [[4.616, 1.238, 0.604], [9.387, 3.361, 5.287], [5.916, 6.367, 4.532], [3.111, 2.692, 8.2], [8.727, 4.196, 8.747], [0.024, 1.241, 9.588], [5.368, 8.525, 8.426], [5.055, 6.712, 0.882], [7.849, 1.174, 1.65], [0.685, 4.85, 3.051], [1.617, 0.503, 1.628], [5.328, 5.105, 7.325], [8.233, 4.799, 1.96], [1.427, 8.496, 6.539], [5.999, 3.957, 10.312], [2.21, 8.787, 10.44], [2.557, 7.541, 3.026], [9.952, 8.168, 1.844]], "Ti": [[10.44, 7.235, 9.115], [3.918, 0.096, 5.935], [7.363, 8.749, 10.63], [3.164, 3.357, 2.489], [1.749, 2.315, 4.857], [8.91, 9.318, 7.655], [9.893, 10.429, 4.419], [2.487, 5.075, 5.785], [6.436, 2.25, 6.985], [6.697, 9.707, 5.842], [1.029, 4.255, 10.596], [5.553, 9.454, 3.033]]}}, "structure_relaxed_by_dft": {"cubic_cell_side_angstrom": 10.637, "positions_angstrom": {"O": [[6.365, 8.214, 4.334], [0.871, 10.334, 10.515], [6.373, 5.276, 1.209], [8.01, 4.131, 0.007], [9.484, 4.168, 6.93], [10.181, 8.027, 7.277], [9.109, 6.028, 8.762], [8.548, 9.825, 5.75], [6.402, 9.88, 9.714], [0.409, 9.836, 5.712], [10.265, 3.232, 9.439], [0.821, 5.705, 9.689], [5.73, 3.7, 6.085], [7.061, 5.346, 3.495], [1.717, 6.492, 6.484], [7.172, 8.59, 7.429], [4.5, 6.537, 2.82], [3.422, 4.578, 7.418], [7.673, 2.672, 8.24], [6.708, 0.484, 6.922], [3.806, 8.941, 9.358], [6.39, 2.017, 0.096], [6.183, 7.377, 9.969], [2.117, 4.66, 1.543], [0.639, 6.777, 2.608], [4.555, 5.326, 10.289], [1.447, 9.012, 1.931], [3.931, 1.385, 9.565], [4.962, 9.221, 6.654], [4.743, 6.86, 7.895], [4.305, 5.811, 5.466], [2.332, 5.735, 3.851], [5.449, 10.579, 4.604], [5.11, 3.321, 8.566], [8.411, 0.526, 3.295], [1.063, 2.016, 0.585], [1.342, 2.919, 3.029], [7.806, 2.51, 5.544], [9.633, 0.23, 8.34], [10.456, 1.811, 5.119], [6.133, 8.261, 1.568], [0.312, 7.876, 0.164], [3.423, 3.388, 4.238], [2.031, 2.99, 6.507], [3.248, 10.265, 0.709], [1.522, 1.498, 8.486], [6.761, 5.011, 8.725], [9.808, 8.792, 3.598], [0.753, 4.323, 4.979], [8.849, 8.484, 9.403], [8.605, 9.45, 1.249], [2.661, 9.802, 6.946], [9.384, 4.544, 3.674], [6.718, 6.091, 6.181], [5.991, 0.262, 1.805], [10.193, 4.501, 1.41], [2.178, 8.22, 4.694], [3.879, 9.052, 2.995], [8.74, 6.719, 1.654], [3.141, 7.397, 0.862], [7.765, 2.925, 2.287], [1.501, 8.216, 8.674], [9.149, 1.233, 0.348], [2.471, 3.638, 9.656], [2.627, 0.75, 4.779], [4.558, 3.166, 1.082], [3.275, 1.467, 2.155], [4.315, 1.527, 6.914], [0.428, 0.438, 3.03]], "Ta": [[4.61, 1.228, 0.601], [9.375, 3.359, 5.275], [5.911, 6.344, 4.532], [3.102, 2.676, 8.182], [8.721, 4.204, 8.727], [0.01, 1.244, 9.573], [5.365, 8.511, 8.422], [5.044, 6.699, 0.887], [7.838, 1.154, 1.651], [0.69, 4.847, 3.052], [1.608, 0.521, 1.63], [5.321, 5.097, 7.314], [8.232, 4.786, 1.951], [1.423, 8.481, 6.547], [5.995, 3.959, 10.299], [2.202, 8.78, 10.437], [2.548, 7.538, 3.025], [9.944, 8.167, 1.847]], "Ti": [[10.426, 7.216, 9.109], [3.91, 0.086, 5.921], [7.375, 8.733, 10.609], [3.182, 3.364, 2.488], [1.74, 2.287, 4.849], [8.907, 9.311, 7.627], [9.885, 10.432, 4.422], [2.475, 5.053, 5.781], [6.409, 2.25, 6.989], [6.687, 9.684, 5.834], [1.038, 4.23, 10.585], [5.548, 9.438, 3.03]]}}, "run_times": ["melt and quench on the learned potential PET-MAD-S 1.6, 6 runs (96 to 99 atoms): 4,000 to 5,630 s each on 4 vCPUs (Intel Xeon).", "r²SCAN+rVV10 relaxation in VASP, 6 runs (96 to 99 atoms): 530 to 2,783 s each on 16 vCPUs (AMD EPYC).", "r²SCAN response to a field in VASP, 4 runs (96 to 99 atoms): 1,227 to 3,271 s each on 16 vCPUs (AMD EPYC, Intel Xeon).", "r²SCAN+rVV10 force constants in VASP, 4 runs (96 to 99 atoms): 537 to 1,037 s each on 16 vCPUs (AMD EPYC, Intel Xeon).", "r²SCAN+rVV10 elastic constants in VASP, 6 runs (96 to 99 atoms): 949 to 2,565 s each on 16 vCPUs (AMD EPYC, Intel Xeon).", "HSE06 levels in VASP, 4 runs (96 to 99 atoms): 167 to 319 s each on 16 vCPUs (AMD EPYC, Intel Xeon).", "r²SCAN optical spectrum in VASP, 4 runs (96 to 99 atoms): 549 to 1,067 s each on 16 vCPUs (AMD EPYC)."]}